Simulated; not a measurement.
{"formula": "ZrFe2CP", "space_group": "Cmcm", "property": "magnetic ground state among collinear orders", "method": {"name": "r²SCAN", "program": "dft", "known_error": "On metals of V to Ni other than oxides and halides in our tests, it told rightly whether a magnet has a net moment or is an antiferromagnet in 82 of 96, made strong magnets' net moments 14% too large on average, and gave moments to 13 of 22 that have no magnetic order. Its competing phases and elements may have used any of our builds. Put on one zero, their energies agreed within 0.13 meV per atom in nine of ten, but about one magnetic run in fifty ended in another state."}, "notes": ["The moments are spins alone, and a site's is that within a sphere whose radius is about 0.4 of its atom's shortest bond.", "r²SCAN puts the magnetic metals Cr, Fe and Co too low in energy beside many of their compounds, so one that has been made can seem unstable, most of all where that element is among its competing phases.", "Plain r²SCAN's moments in the antiferromagnetic metals that we tested were about right where the measured ones are large, but 1 to 2 μB too high where those are about 2 μB or less. Plain r²SCAN also gives moments, small or large, to many metals that have no magnetic order."], "caution": "Some of these results are doubtful; see the notes after them.", "structure": {"cell": {"a": 3.389, "b": 10.732, "c": 6.657}, "sites": [["Zr", "4c", 0, 0.4671, 0.25], ["Fe", "8f", 0, 0.1676, 0.0522], ["C", "4a", 0, 0, 0], ["P", "4c", 0, 0.7375, 0.25]], "relaxed_in": "r²SCAN", "starting_structure": "a calculated one, made by putting other elements into a structure from the Materials Project or the Crystallography Open Database and relaxing it with the learned potential PET-OMat"}, "values": {"magnetic_order": "antiferromagnetic", "kind_of_order_is_decided_in_this_method": true, "net_moment_μB_per_formula_unit": 0.0, "site_moments_μB": {"Fe": [1.71, -1.71]}, "list_of_orders": [{"order": "the ground state's order (spins opposed in none of the Fe–Fe pairs at 2.55 Å, all at 2.63 Å and all at 3.66 Å)", "energy_meV_per_magnetic_atom": -88}, {"order": "spins opposed in none of the Fe–Fe pairs at 2.55 Å, all at 2.63 Å and none at 3.66 Å", "energy_meV_per_magnetic_atom": -44}, {"order": "spins opposed in half of the Fe–Fe pairs at 2.55 Å, none at 2.63 Å and all at 3.66 Å", "energy_meV_per_magnetic_atom": -40}, {"order": "spins opposed in all of the Fe–Fe pairs at 2.55 Å, none at 2.63 Å and all at 3.66 Å (1.2 μB on Fe)", "energy_meV_per_magnetic_atom": -0.7}, {"order": "parallel spins", "energy_meV_per_magnetic_atom": 0}]}, "ground_state": {"method": "r²SCAN", "program": "dft", "energy_above_hull_meV_per_atom": 53}, "notes_on_the_results": {"notes": ["By their coarse meshes of k-points, the list's energies can be several meV off.", "Spins are parallel out to 2.55 Å, and opposed in all of the Fe–Fe pairs at 2.63 Å and in none at 3.39 Å.", "This is the lowest state found from 26 collinear starts. The list's distances and energies, per Fe, are from rougher runs with fewer k-points, on one structure close to the final one. With the two compared states relaxed and with the full k-points, this state lies 85 meV per Fe below parallel spins. The list leaves out further states, from +29 up."]}}